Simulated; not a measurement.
{"formula": "Ir2Zn", "space_group": "P-3m1", "property": "relaxed structure and formation energy", "method": {"name": "r²SCAN", "program": "dft", "known_error": "On alloys and other crystals with few anions or none in our tests, it missed measured formation enthalpies by 0.05 eV per atom and volumes by 1.5% on average. Its competing phases and elements may have used any of our builds. Put on one zero, their energies agreed within 0.13 meV per atom in nine of ten, but about one magnetic run in fifty ended in another state."}, "notes": ["A learned potential took the relaxation's first steps, and DFT finished it. No distortion of lower symmetry was looked for, except any that an order of spins or orbitals brings, so the crystal may be unstable against one.", "The values with spin–orbit coupling rest on a further run, with no atom moved. All the others leave it out.", "The hull is built from a list of measured and predicted phases of these elements, in the same method. Most of those were relaxed by a learned potential and then loosely by DFT, which in a few left the potential's cell as it was.", "In our tests the cohesive energies of 22 transition metals missed by 0.4 eV per atom on average, and a compound carries its elements' errors in proportion.", "The states at the Fermi level are averaged over about 0.1 eV.", "The formation energy is relative to fcc Ir and hcp Zn."], "caution": "Some of these results are doubtful; see the notes after them.", "structure": {"cell": {"a": 2.728, "c": 6.505}, "sites": [["Ir", "2d", "1/3", "2/3", 0.3319], ["Zn", "1a", 0, 0, 0]], "relaxed_in": "r²SCAN", "before_relaxation": {"source": "a calculated one from the Alexandria database", "space_group": "P-3m1", "cell": {"a": 2.756, "c": 6.562}, "sites": [["Ir", "2d", "1/3", "2/3", 0.333], ["Zn", "1a", 0, 0, 0]]}}, "values": {"formation_energy_eV_per_atom": -0.09, "energy_above_hull_meV_per_atom": 72, "cohesive_energy_eV_per_atom": 5.33, "band_gap_eV": 0.0, "states_at_fermi_level_per_eV_per_atom": 0.67, "unenhanced_sommerfeld_coefficient_mJ_per_K2_per_mol_of_atoms": 1.59, "density_g_per_cm3": 17.82, "volume_Å3_per_atom": 13.97, "magnetic_order": "none", "formation_energy_with_spin_orbit_eV_per_atom": -0.093, "band_gap_with_spin_orbit_eV": 0.0, "states_at_fermi_level_with_spin_orbit_per_eV_per_atom": 0.67, "dimensions_of_bonding": 3, "is_polar": false, "nearest_neighbours_Å": {"Ir–Zn": 2.67}, "neighbours": {"Ir": "3 Zn at 2.67 Å and 9 Ir (3 at 2.69 and 6 at 2.73 Å) [cuboctahedron]", "Zn": "6 Ir at 2.67 Å and 6 Zn at 2.73 Å [cuboctahedron]"}, "lowest_mixture_of_other_formulas": [{"formula": "Ir3Zn", "space_group": "Imm2", "share_of_atoms": 0.667, "formation_energy_eV_per_atom": -0.122, "structure_is_from": "OQMD"}, {"formula": "IrZn", "space_group": "C2/m", "share_of_atoms": 0.333, "formation_energy_eV_per_atom": -0.24, "structure_is_from": "OQMD"}], "energy_above_that_mixture_meV_per_atom": 72}, "notes_on_the_results": {"notes": ["Another structure of this formula, one from Alexandria in space group Cm, lies 34 meV per atom below the crystal. That structure has a formation energy of −0.123 eV per atom and 14.0 Å³ per atom, and is listed with 6 atoms in its primitive cell. On its own mesh of k-points, that structure's gap is zero in r²SCAN.", "No lower state came from starting with parallel or opposed spins."]}, "run_times": {"relaxation_and_ground_state": ["The learned potential PET-MAD, first guess at the structure, which DFT may not use (3 atoms): 12 s on 4 vCPUs (AMD EPYC).", "r²SCAN single point, 11 runs: from 5 s (3 atoms, 882 k-points, spin-polarised, light settings) to 19 s (6 atoms, 486 k-points, spin-polarised, light settings) on 4 vCPUs, summing to 1.8 min.", "r²SCAN relaxation (3 atoms, 1,125 k-points, 5 steps): 13 s on 4 vCPUs (Intel Xeon).", "r²SCAN relaxation (3 atoms, 5,760 k-points, 5 steps): 5 s on 16 vCPUs (AMD EPYC).", "r²SCAN single point with band energies (3 atoms, 1,125 k-points, bands at 449 k-points): 13 s on 4 vCPUs (Intel Xeon).", "r²SCAN single point with density of states (3 atoms, 3,087 k-points): 17 s on 4 vCPUs (Intel Xeon).", "r²SCAN+SOC single point with density of states (3 atoms, 3,087 k-points): 12 s on 16 vCPUs (Intel Xeon).", "Together these used 15 vCPU-minutes."]}}